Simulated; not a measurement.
{"kind": "the pinning of a ferroelectric domain wall by a point defect", "material": "LiNbO₃", "phase": "the lithium niobate structure (R3c, on hexagonal axes), whose non-polar parent is R-3c", "condition": "on its own relaxed lattice", "wall": "180° wall on (11-20), the Y wall", "defect": "a vacancy of O, with a charge of +2", "site": "at (0.875, 0.25, 0.625) of the non-polar parent's rhombohedral cell", "method": "Plane-wave PAW DFT at 0 K, with no applied field and no zero-point energy, in our DFT code, whose builds are named with the runs below. The main method is r²SCAN+rVV10, on whose forces the structures were relaxed. The periodic cell has 220 sites and two walls, and is 28 Å long. Its vectors are held at the clean cell's, midway through a step. The defect repeats every 8.9 Å along the wall, one to 82 Å², and every energy is for that area. A uniform background balances its charge, with no correction. Its images make a charged sheet, whose field can attract a wall that is more polarisable than a domain. One wall was put at 4 places, 2.6 Å apart. At each, the defect began on its own site, wherever the switching had carried that, and its diffusion wasn't searched. Deep in a domain the defect lies 8.3 Å or more from either wall. Each time DFT relaxed it, the learned potential PET-MAD then relaxed 11 shaken copies, and DFT tried the lowest other forms that it found, and those from the wall's other places, if any. A wall's stated distance leaves out any slide or lean of under a fifth of a step. At its lowest place, the host's moves and any empty site count from a clean cell whose wall lies only about there, which can shift them by 0.1 Å or more. A climbing elastic band joins each place to the next. It began on the clean wall's path, and on another too where PET-MAD found a lower one from other orders of the moving rows. The values in r²SCAN, PBEsol, LDA and HSE06 are single points on the main method's structures, stretched to each one's own lattice, which tend to agree better than separate relaxations would. A step has separate humps for Li's and Nb's crossings, and the LDA's higher one can differ from the main method's, so no barrier is given in the LDA, and its energies at the bands' tops may lie under its own tops. Our DFT code's energies are on a shifted 2×2×1 k-mesh, at a cutoff of 540 eV (510 in HSE06). Its search for lower electronic states was on for each of those points, which were closed shells, without spin.", "numerical_checks": "For 55 cases in AlN, GaN and ZnO, a cell of 1.5 or 2 times the area, with longer columns, changed 54 bindings by 0.012 eV on average (7% of their mean size, and 0.15 eV at most, though some under 0.04 eV rose by half or more), and one by 0.22 eV, or 46% (GaN's N vacancy with a charge of +3, which took another form in the wider cell). But the barrier through the defect, less the clean wall's, fell in 46 of the 47 that have one, on average by about 100% of its mean size, and in nine enough to change its sign. For three defects in PbTiO₃, at 2.25 times the area, those two changes were 27% and 87%. For six at HfO₂'s Pbca wall, at twice the area, they were 7% and 104%, and for a charged vacancy the second changed sign. At another of HfO₂'s (010) walls three bindings fell by 8 to 38%, most for a charged vacancy that had held the wall partway through a step. So barriers, and such bindings, hold only for the cell that is named. Other walls of fluorites, and the niobates, hadn't been compared so. In 16 cases VASP's bindings on the same structures differed by 4% on average. Three times as many shaken copies changed none of 15 defects in AlN, HfO₂ and PbTiO₃ by over 1 meV, but shakes can miss a lower form altogether. Only fluorites can have had such starts, and the method says if they did. ", "series": ["The 180° wall on (11-20), the Y wall, in LiNbO₃, on its own relaxed lattice, with a defect at (0.875, 0.25, 0.625) of the non-polar parent's rhombohedral cell, in a supercell of 220 sites, changing the defect"], "lab_check": "No measured barrier or binding energy was found, nor any directly measured wall energy, so those are unchecked. The main method met all three marks on walls' structure, which were set beforehand. Across LiNbO₃'s Y wall Nb's shift changes by 55.5 pm, against an imaged 55 (1% more), and goes from −90% to +90% in 4.8 Å, against 2.6 to 5.2 (arXiv:1807.06525). The Y wall is 11% lower than the X wall, and is the one that real domains favour (as quoted in arXiv:1611.02059).", "frame": "The wall lies in the xy plane, with the domain A above it and B below, and a step moves it upwards, so that B grows. From the non-polar parent, A's cations are shifted against its anions towards +x, and B's towards −x, and at a 90° wall both towards +z as well. A row is a line of atoms along x.", "meanings": "The binding energy is how far the lowest of the wall's places lies below the defect deep in the domain that it prefers. It's about zero or negative for a defect that repels the wall. The highest climb is the largest rise from any place to a later one as the wall passes, where steps beyond those calculated are taken to have the clean barrier.", "binding_energy_eV": {"r²SCAN+rVV10": 0.145, "r²SCAN": 0.144, "PBEsol": 0.112, "LDA": 0.097, "HSE06": 0.146}, "energy_deep_in_B_less_that_deep_in_A_eV": {"r²SCAN+rVV10": 0.0, "r²SCAN": -0.001, "PBEsol": 0.001, "LDA": 0.005, "HSE06": -0.002}, "clean_wall's_barrier_eV": {"r²SCAN+rVV10": 0.212, "r²SCAN": 0.214, "PBEsol": 0.172}, "barrier_of_the_step_through_the_defect_upwards_and_downwards_eV": {"r²SCAN+rVV10": [0.058, 0.025], "r²SCAN": [0.055, 0.016], "PBEsol": [0.048, 0.016], "HSE06": [0.046, 0.001]}, "highest_climb_to_pass_the_defect_upwards_and_downwards_eV": {"r²SCAN+rVV10": [0.398, 0.357], "r²SCAN": [0.385, 0.359], "PBEsol": [0.328, 0.283], "HSE06": [0.37, 0.367]}, "as_the_wall_passes": {"states": ["defect deep in A", "wall 4.5 Å below the defect", "top of band 1", "wall 1.9 Å below the defect", "top of band 2", "wall 0.6 Å above the defect", "top of band 3", "wall 3.2 Å above the defect", "defect deep in B"], "energies_eV": {"r²SCAN+rVV10": [0.0, -0.014, 0.069, -0.145, -0.087, -0.112, 0.253, 0.01, 0.0], "r²SCAN": [0.0, -0.017, 0.058, -0.146, -0.091, -0.107, 0.24, 0.005, -0.001], "PBEsol": [0.0, -0.009, 0.061, -0.112, -0.064, -0.08, 0.216, 0.012, 0.001], "LDA": [0.0, 0.004, 0.086, -0.097, -0.052, -0.076, 0.234, 0.024, 0.005], "HSE06": [0.0, -0.021, 0.042, -0.148, -0.102, -0.103, 0.222, 0.0, -0.002]}}, "in_r²SCAN+rVV10": {"clean_wall_energy_mJ_per_m2": 174, "single_domain": {"lattice_Å": {"a": 5.117, "c": 13.838}, "change_of_polarisation_as_the_wall_passes_by_Berry_phases_µC_per_cm2": 165.4}, "deep_in_A": {"a vacancy of O": {"distances_of_the_nearest_counter_ions_from_the_empty_site_Å": [2.29, 2.29, 2.34, 2.43, 3.24, 3.26]}, "furthest_move_of_a_host_atom": "Nb, by 0.47 Å"}, "deep_in_B": {"a vacancy of O": {"distances_of_the_nearest_counter_ions_from_the_empty_site_Å": [2.29, 2.29, 2.34, 2.43, 3.25, 3.26]}, "furthest_move_of_a_host_atom": "Nb, by 0.47 Å"}, "at_the_lowest_of_the_wall's_places": {"a vacancy of O": {"distances_of_the_nearest_counter_ions_from_the_empty_site_Å": [2.26, 2.3, 2.33, 2.34, 3.24, 3.34]}, "furthest_move_of_a_host_atom": "Nb, by 0.46 Å"}}, "from_the_last_filled_level_to_the_first_empty_one_on_the_k-mesh_deep_in_A_deep_in_B_and_at_the_lowest_place_eV": {"r²SCAN+rVV10": [3.62, 3.62, 3.45], "HSE06": [4.61, 4.6, 4.42], "with_the_walls_and_no_defect": {"r²SCAN+rVV10": 3.61, "HSE06": 4.6}}, "structure_in_r²SCAN+rVV10": {"about": "The atoms within 3.9 Å of the defect at the lowest of the wall's places, in Å from it.", "atoms": ["Li 0.828 -0.012 2.104", "Nb 1.462 1.582 -0.806", "Li -1.653 1.471 -0.719", "Nb -1.226 -1.805 -0.851", "O 0.048 1.502 -2.121", "O 0.017 2.601 0.246", "O -2.075 -0.229 -1.587", "O 2.176 1.149 0.922", "O -0.042 -2.764 0.300", "O 0.159 -1.667 -2.224", "O -2.294 -1.361 0.810", "O 2.406 0.112 -1.623", "O 2.277 -1.472 1.183", "O -2.319 1.465 1.166", "Li -0.470 -0.066 -3.200", "O -0.011 -1.702 2.777", "O -0.045 1.579 2.873", "Li 2.903 -1.503 -0.687", "Nb -0.930 2.911 1.901", "Nb -3.234 -0.020 1.860", "Nb 1.369 -2.955 1.881", "Li -1.617 -2.983 1.876"]}, "run_times": ["r²SCAN+rVV10 relaxation of the unit cell in our DFT code, with starts or steps proposed by the learned potential PET-MAD, and its Berry phases (10 atoms): 77 s on 8 vCPUs (AMD EPYC).", "r²SCAN+rVV10 relaxations and elastic bands of a clean wall in our DFT code, with starts or steps proposed by the learned potential PET-MAD (110 atoms): 1,343 s on 8 vCPUs (AMD EPYC).", "r²SCAN+rVV10 single points in our DFT code, with a search for lower electronic states, 3 runs (110 to 220 atoms): 279 to 1,715 s each on 16 vCPUs (AMD EPYC, Intel Xeon).", "r²SCAN+rVV10 relaxations and elastic bands of the clean wall in the defect's cell, in our DFT code, with starts or steps proposed by the learned potential PET-MAD (220 atoms): 1,283 s on 32 vCPUs (AMD EPYC).", "r²SCAN+rVV10 relaxations of the defect with the wall at one place, in our DFT code, with starts or steps proposed by the learned potential PET-MAD, 6 runs (219 atoms): 359 to 699 s each on 16 vCPUs (Intel Xeon).", "r²SCAN+rVV10 relaxations in our DFT code, where the defect's forms at the wall's places differed, from each other's (219 atoms): 184 s on 16 vCPUs (AMD EPYC).", "r²SCAN+rVV10 elastic bands of one step of the wall, in our DFT code, with starts or steps proposed by the learned potential PET-MAD, 3 runs (219 atoms): 2,777 to 3,625 s each on 16 vCPUs (Intel Xeon).", "r²SCAN relaxation of the unit cell in our DFT code, with starts or steps proposed by the learned potential PET-MAD, and its Berry phases (10 atoms): 94 s on 8 vCPUs (AMD EPYC).", "r²SCAN single points in our DFT code, with a search for lower electronic states, 2 runs (219 to 220 atoms): 487 to 3,847 s each on 16 vCPUs (AMD EPYC, Intel Xeon).", "PBEsol relaxation of the unit cell in our DFT code, with starts or steps proposed by the learned potential PET-MAD, and its Berry phases (10 atoms): 50 s on 8 vCPUs (AMD EPYC).", "PBEsol single points in our DFT code, with a search for lower electronic states, 2 runs (219 to 220 atoms): 149 to 647 s each on 16 vCPUs (AMD EPYC, Intel Xeon).", "LDA relaxation of the unit cell in our DFT code, with starts or steps proposed by the learned potential PET-MAD, and its Berry phases (10 atoms): 43 s on 8 vCPUs (AMD EPYC).", "LDA single points in our DFT code, with a search for lower electronic states, 2 runs (219 to 220 atoms): 140 to 300 s each on 16 vCPUs (AMD EPYC).", "HSE06 relaxation of the unit cell in our DFT code, with starts or steps proposed by the learned potential PET-MAD (10 atoms): 138 s on 8 vCPUs (AMD EPYC).", "HSE06 single points in our DFT code, with a search for lower electronic states (220 atoms): 99 s on one H200.", "HSE06 single points in our DFT code, with a search for lower electronic states (219 atoms): 154 s on one H100."]}